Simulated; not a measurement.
{"series": "A molecule breaks one of a surface atom's bonds (the etchant: HF; the proton's relay: none; the surface: Si(100)-(2×1), with one F on each dimer atom; the site: 1; the atom's end groups at first: F; the reacting element: Ge; the kind of bond: one to the solid; the earlier steps' gas: F₂)", "what_changes": "the number of earlier steps on that atom, and where an atom has unlike bonds the one that breaks", "about": "These values are gathered from the members' own records, and the series may have further members that aren't given here. A pair of members is compared in the methods that have both. The methods disagree on it if two put it in opposite orders, each by more than any stated margin, and it's otherwise too close to tell if one is within that margin. Signs are counted likewise. A percentage is null where the mean size is within the margin. Agreement between methods doesn't show that they're right.", "quantities": [{"quantity": "the barrier from the lowest earlier minimum on the surface to the saddle, in eV", "methods_and_checks": [{"for": ["0, (*Si)₂(*SiF)GeF, bond to *Si (a back bond)", "1, (*Si)₂GeF₂, bond to *Si (a back bond)", "2, (*Si)GeF₃, bond to *Si (a back bond)"], "about": "Plane-wave PAW DFT on slabs in the DFT code, with no zero-point terms. A learned potential proposed the structures, r²SCAN+rVV10 converged them, and any other method is a single point on those. Where 17 saddles from the same search were set against experiments, mostly for small molecules on silicon and metals, r²SCAN+rVV10's energy from the gas was off by 0.38 eV on average (70% of their mean size), and too low in 16. Against seven measured activation energies of eliminations from silanes, halodisilanes and germanes in the gas, r²SCAN+rVV10 with zero-point terms was off by 0.18 eV on average (8%), and missed our mark on the changes between like reactions (0.28 eV off, or about 100% of their mean size). On those molecules ωB97M-V (7%) and CCSD(T) (5%) met our marks. The highest step of one atom's removal didn't predict the measured activation energies of eight whole etches of Si and SiO₂, and missed our mark. Three of those, all by halogens or their atoms, had a stage for which no path to a stable product was found, and the other five were off by 0.8 eV on average (about 80%). RPBE has no dispersion term, so can put a state that dispersion binds, as it does a large adsorbed molecule, far too high. The methods' agreement is therefore also counted without it. A value “on a cluster” is a hybrid's on the slab, corrected to the named method on a cluster that is cut from it, and so isn't independent of that hybrid's."}, {"for": ["0, (*Si)₂(*SiF)GeF, bond to *SiF (a dimer bond)"], "about": "Plane-wave PAW DFT on slabs in the DFT code, with no zero-point terms. A learned potential proposed the structures, r²SCAN+rVV10 converged them, and any other method is a single point on those. Where 17 saddles from the same search were set against experiments, mostly for small molecules on silicon and metals, r²SCAN+rVV10's energy from the gas was off by 0.38 eV on average (70% of their mean size), and too low in 16. Against seven measured activation energies of eliminations from silanes, halodisilanes and germanes in the gas, r²SCAN+rVV10 with zero-point terms was off by 0.18 eV on average (8%), and missed our mark on the changes between like reactions (0.28 eV off, or about 100% of their mean size). On those molecules ωB97M-V (7%) and CCSD(T) (5%) met our marks. The highest step of one atom's removal didn't predict the measured activation energies of eight whole etches of Si and SiO₂, and missed our mark. Three of those, all by halogens or their atoms, had a stage for which no path to a stable product was found, and the other five were off by 0.8 eV on average (about 80%). RPBE has no dispersion term, so can put a state that dispersion binds, as it does a large adsorbed molecule, far too high. The methods' agreement is therefore also counted without it."}], "members": [{"member": "0, (*Si)₂(*SiF)GeF, bond to *Si (a back bond)", "r²SCAN+rVV10": 1.83, "CCSD(T) on a cluster": 2.2, "HSE06-D3(BJ)": 1.98, "rev-vdW-DF2": 1.76, "RPBE": 1.79, "ωB97M-V": 2.08}, {"member": "0, (*Si)₂(*SiF)GeF, bond to *SiF (a dimer bond)", "r²SCAN+rVV10": 1.73, "HSE06-D3(BJ)": 1.77, "rev-vdW-DF2": 1.59, "RPBE": 1.62, "ωB97M-V": 1.9}, {"member": "1, (*Si)₂GeF₂, bond to *Si (a back bond)", "r²SCAN+rVV10": 1.73, "CCSD(T) on a cluster": 2.19, "HSE06-D3(BJ)": 1.91, "rev-vdW-DF2": 1.69, "RPBE": 1.67, "ωB97M-V": 2.09}, {"member": "2, (*Si)GeF₃, bond to *Si (a back bond)", "note": "Earlier steps left its group in a pit, and the value includes the relief of any strain there.", "r²SCAN+rVV10": 2.07, "CCSD(T) on a cluster": 2.46, "HSE06-D3(BJ)": 2.23, "rev-vdW-DF2": 2.01, "RPBE": 1.99, "ωB97M-V": 2.38}], "agreement": {"margin": 0.03, "all methods but CCSD(T) on a cluster and RPBE": {"on_each_member's_sign": {"agree": 4, "disagree": 0}, "on_each_pair's_order": {"agree": 4, "disagree": 0, "too_close_to_tell": 2}}, "all methods": {"on_each_member's_sign": {"agree": 4, "disagree": 0}, "on_each_pair's_order": {"agree": 4, "disagree": 0, "too_close_to_tell": 2}}, "HSE06-D3(BJ) against r²SCAN+rVV10": {"on_each_member's_sign": {"agree": 4, "disagree": 0}, "on_each_pair's_order": {"agree": 5, "disagree": 0, "too_close_to_tell": 1}, "mean_difference": 0.133, "mean_absolute_difference_as_percent_of_the_mean_size": 7.2, "mean_absolute_difference_in_changes_between_members_as_percent_of_their_mean_size": 38.4}, "rev-vdW-DF2 against r²SCAN+rVV10": {"on_each_member's_sign": {"agree": 4, "disagree": 0}, "on_each_pair's_order": {"agree": 5, "disagree": 0, "too_close_to_tell": 1}, "mean_difference": -0.0775, "mean_absolute_difference_as_percent_of_the_mean_size": 4.2, "mean_absolute_difference_in_changes_between_members_as_percent_of_their_mean_size": 27.7}, "ωB97M-V against r²SCAN+rVV10": {"on_each_member's_sign": {"agree": 4, "disagree": 0}, "on_each_pair's_order": {"agree": 4, "disagree": 0, "too_close_to_tell": 2}, "mean_difference": 0.272, "mean_absolute_difference_as_percent_of_the_mean_size": 14.8, "mean_absolute_difference_in_changes_between_members_as_percent_of_their_mean_size": 56.3}, "RPBE against r²SCAN+rVV10": {"on_each_member's_sign": {"agree": 4, "disagree": 0}, "on_each_pair's_order": {"agree": 5, "disagree": 0, "too_close_to_tell": 1}, "mean_difference": -0.0725, "mean_absolute_difference_as_percent_of_the_mean_size": 3.9, "mean_absolute_difference_in_changes_between_members_as_percent_of_their_mean_size": 20.5}, "CCSD(T) on a cluster against r²SCAN+rVV10": {"on_each_member's_sign": {"agree": 3, "disagree": 0}, "on_each_pair's_order": {"agree": 2, "disagree": 0, "too_close_to_tell": 1}, "mean_difference": 0.407, "mean_absolute_difference_as_percent_of_the_mean_size": 21.7, "mean_absolute_difference_in_changes_between_members_as_percent_of_their_mean_size": 26.5}}}, {"quantity": "the largest rise on the whole way from the reactants to the products, any desorption included, in eV", "methods_and_checks": [{"for": ["0, (*Si)₂(*SiF)GeF, bond to *Si (a back bond)", "1, (*Si)₂GeF₂, bond to *Si (a back bond)", "2, (*Si)GeF₃, bond to *Si (a back bond)"], "about": "Plane-wave PAW DFT on slabs in the DFT code, with no zero-point terms. A learned potential proposed the structures, r²SCAN+rVV10 converged them, and any other method is a single point on those. Where 17 saddles from the same search were set against experiments, mostly for small molecules on silicon and metals, r²SCAN+rVV10's energy from the gas was off by 0.38 eV on average (70% of their mean size), and too low in 16. Against seven measured activation energies of eliminations from silanes, halodisilanes and germanes in the gas, r²SCAN+rVV10 with zero-point terms was off by 0.18 eV on average (8%), and missed our mark on the changes between like reactions (0.28 eV off, or about 100% of their mean size). On those molecules ωB97M-V (7%) and CCSD(T) (5%) met our marks. The highest step of one atom's removal didn't predict the measured activation energies of eight whole etches of Si and SiO₂, and missed our mark. Three of those, all by halogens or their atoms, had a stage for which no path to a stable product was found, and the other five were off by 0.8 eV on average (about 80%). RPBE has no dispersion term, so can put a state that dispersion binds, as it does a large adsorbed molecule, far too high. The methods' agreement is therefore also counted without it. A value “on a cluster” is a hybrid's on the slab, corrected to the named method on a cluster that is cut from it, and so isn't independent of that hybrid's."}, {"for": ["0, (*Si)₂(*SiF)GeF, bond to *SiF (a dimer bond)"], "about": "Plane-wave PAW DFT on slabs in the DFT code, with no zero-point terms. A learned potential proposed the structures, r²SCAN+rVV10 converged them, and any other method is a single point on those. Where 17 saddles from the same search were set against experiments, mostly for small molecules on silicon and metals, r²SCAN+rVV10's energy from the gas was off by 0.38 eV on average (70% of their mean size), and too low in 16. Against seven measured activation energies of eliminations from silanes, halodisilanes and germanes in the gas, r²SCAN+rVV10 with zero-point terms was off by 0.18 eV on average (8%), and missed our mark on the changes between like reactions (0.28 eV off, or about 100% of their mean size). On those molecules ωB97M-V (7%) and CCSD(T) (5%) met our marks. The highest step of one atom's removal didn't predict the measured activation energies of eight whole etches of Si and SiO₂, and missed our mark. Three of those, all by halogens or their atoms, had a stage for which no path to a stable product was found, and the other five were off by 0.8 eV on average (about 80%). RPBE has no dispersion term, so can put a state that dispersion binds, as it does a large adsorbed molecule, far too high. The methods' agreement is therefore also counted without it."}], "members": [{"member": "0, (*Si)₂(*SiF)GeF, bond to *Si (a back bond)", "r²SCAN+rVV10": 1.83, "CCSD(T) on a cluster": 2.2, "HSE06-D3(BJ)": 1.98, "rev-vdW-DF2": 1.76, "RPBE": 1.79, "ωB97M-V": 2.08}, {"member": "0, (*Si)₂(*SiF)GeF, bond to *SiF (a dimer bond)", "r²SCAN+rVV10": 1.73, "HSE06-D3(BJ)": 1.77, "rev-vdW-DF2": 1.59, "RPBE": 1.62, "ωB97M-V": 1.9}, {"member": "1, (*Si)₂GeF₂, bond to *Si (a back bond)", "r²SCAN+rVV10": 1.73, "CCSD(T) on a cluster": 2.19, "HSE06-D3(BJ)": 1.91, "rev-vdW-DF2": 1.69, "RPBE": 1.75, "ωB97M-V": 2.09}, {"member": "2, (*Si)GeF₃, bond to *Si (a back bond)", "note": "Earlier steps left its group in a pit, and the value includes the relief of any strain there.", "r²SCAN+rVV10": 2.07, "CCSD(T) on a cluster": 2.46, "HSE06-D3(BJ)": 2.23, "rev-vdW-DF2": 2.01, "RPBE": 2.04, "ωB97M-V": 2.38}], "agreement": {"margin": 0.03, "all methods but CCSD(T) on a cluster and RPBE": {"on_each_member's_sign": {"agree": 4, "disagree": 0}, "on_each_pair's_order": {"agree": 4, "disagree": 0, "too_close_to_tell": 2}}, "all methods": {"on_each_member's_sign": {"agree": 4, "disagree": 0}, "on_each_pair's_order": {"agree": 4, "disagree": 0, "too_close_to_tell": 2}}, "HSE06-D3(BJ) against r²SCAN+rVV10": {"on_each_member's_sign": {"agree": 4, "disagree": 0}, "on_each_pair's_order": {"agree": 5, "disagree": 0, "too_close_to_tell": 1}, "mean_difference": 0.133, "mean_absolute_difference_as_percent_of_the_mean_size": 7.2, "mean_absolute_difference_in_changes_between_members_as_percent_of_their_mean_size": 38.4}, "rev-vdW-DF2 against r²SCAN+rVV10": {"on_each_member's_sign": {"agree": 4, "disagree": 0}, "on_each_pair's_order": {"agree": 5, "disagree": 0, "too_close_to_tell": 1}, "mean_difference": -0.0775, "mean_absolute_difference_as_percent_of_the_mean_size": 4.2, "mean_absolute_difference_in_changes_between_members_as_percent_of_their_mean_size": 27.7}, "ωB97M-V against r²SCAN+rVV10": {"on_each_member's_sign": {"agree": 4, "disagree": 0}, "on_each_pair's_order": {"agree": 4, "disagree": 0, "too_close_to_tell": 2}, "mean_difference": 0.272, "mean_absolute_difference_as_percent_of_the_mean_size": 14.8, "mean_absolute_difference_in_changes_between_members_as_percent_of_their_mean_size": 56.3}, "RPBE against r²SCAN+rVV10": {"on_each_member's_sign": {"agree": 4, "disagree": 0}, "on_each_pair's_order": {"agree": 5, "disagree": 0, "too_close_to_tell": 1}, "mean_difference": -0.04, "mean_absolute_difference_as_percent_of_the_mean_size": 2.7, "mean_absolute_difference_in_changes_between_members_as_percent_of_their_mean_size": 35.7}, "CCSD(T) on a cluster against r²SCAN+rVV10": {"on_each_member's_sign": {"agree": 3, "disagree": 0}, "on_each_pair's_order": {"agree": 2, "disagree": 0, "too_close_to_tell": 1}, "mean_difference": 0.407, "mean_absolute_difference_as_percent_of_the_mean_size": 21.7, "mean_absolute_difference_in_changes_between_members_as_percent_of_their_mean_size": 26.5}}}, {"quantity": "the saddle's energy from the gas, in eV", "methods_and_checks": [{"for": ["0, (*Si)₂(*SiF)GeF, bond to *Si (a back bond)", "1, (*Si)₂GeF₂, bond to *Si (a back bond)", "2, (*Si)GeF₃, bond to *Si (a back bond)"], "about": "Plane-wave PAW DFT on slabs in the DFT code, with no zero-point terms. A learned potential proposed the structures, r²SCAN+rVV10 converged them, and any other method is a single point on those. Where 17 saddles from the same search were set against experiments, mostly for small molecules on silicon and metals, r²SCAN+rVV10's energy from the gas was off by 0.38 eV on average (70% of their mean size), and too low in 16. Against seven measured activation energies of eliminations from silanes, halodisilanes and germanes in the gas, r²SCAN+rVV10 with zero-point terms was off by 0.18 eV on average (8%), and missed our mark on the changes between like reactions (0.28 eV off, or about 100% of their mean size). On those molecules ωB97M-V (7%) and CCSD(T) (5%) met our marks. The highest step of one atom's removal didn't predict the measured activation energies of eight whole etches of Si and SiO₂, and missed our mark. Three of those, all by halogens or their atoms, had a stage for which no path to a stable product was found, and the other five were off by 0.8 eV on average (about 80%). RPBE has no dispersion term, so can put a state that dispersion binds, as it does a large adsorbed molecule, far too high. The methods' agreement is therefore also counted without it. A value “on a cluster” is a hybrid's on the slab, corrected to the named method on a cluster that is cut from it, and so isn't independent of that hybrid's."}, {"for": ["0, (*Si)₂(*SiF)GeF, bond to *SiF (a dimer bond)"], "about": "Plane-wave PAW DFT on slabs in the DFT code, with no zero-point terms. A learned potential proposed the structures, r²SCAN+rVV10 converged them, and any other method is a single point on those. Where 17 saddles from the same search were set against experiments, mostly for small molecules on silicon and metals, r²SCAN+rVV10's energy from the gas was off by 0.38 eV on average (70% of their mean size), and too low in 16. Against seven measured activation energies of eliminations from silanes, halodisilanes and germanes in the gas, r²SCAN+rVV10 with zero-point terms was off by 0.18 eV on average (8%), and missed our mark on the changes between like reactions (0.28 eV off, or about 100% of their mean size). On those molecules ωB97M-V (7%) and CCSD(T) (5%) met our marks. The highest step of one atom's removal didn't predict the measured activation energies of eight whole etches of Si and SiO₂, and missed our mark. Three of those, all by halogens or their atoms, had a stage for which no path to a stable product was found, and the other five were off by 0.8 eV on average (about 80%). RPBE has no dispersion term, so can put a state that dispersion binds, as it does a large adsorbed molecule, far too high. The methods' agreement is therefore also counted without it."}], "members": [{"member": "0, (*Si)₂(*SiF)GeF, bond to *Si (a back bond)", "r²SCAN+rVV10": 1.25, "CCSD(T) on a cluster": 1.7, "HSE06-D3(BJ)": 1.52, "rev-vdW-DF2": 1.26, "RPBE": 1.66, "ωB97M-V": 1.52}, {"member": "0, (*Si)₂(*SiF)GeF, bond to *SiF (a dimer bond)", "r²SCAN+rVV10": 1.15, "HSE06-D3(BJ)": 1.3, "rev-vdW-DF2": 1.09, "RPBE": 1.49, "ωB97M-V": 1.34}, {"member": "1, (*Si)₂GeF₂, bond to *Si (a back bond)", "r²SCAN+rVV10": 1.34, "CCSD(T) on a cluster": 1.85, "HSE06-D3(BJ)": 1.65, "rev-vdW-DF2": 1.4, "RPBE": 1.75, "ωB97M-V": 1.7}, {"member": "2, (*Si)GeF₃, bond to *Si (a back bond)", "note": "Earlier steps left its group in a pit, and the value includes the relief of any strain there.", "r²SCAN+rVV10": 1.64, "CCSD(T) on a cluster": 2.12, "HSE06-D3(BJ)": 1.94, "rev-vdW-DF2": 1.69, "RPBE": 2.04, "ωB97M-V": 2.0}], "agreement": {"margin": 0.03, "all methods but CCSD(T) on a cluster and RPBE": {"on_each_member's_sign": {"agree": 4, "disagree": 0}, "on_each_pair's_order": {"agree": 6, "disagree": 0}}, "all methods": {"on_each_member's_sign": {"agree": 4, "disagree": 0}, "on_each_pair's_order": {"agree": 6, "disagree": 0}}, "HSE06-D3(BJ) against r²SCAN+rVV10": {"on_each_member's_sign": {"agree": 4, "disagree": 0}, "on_each_pair's_order": {"agree": 6, "disagree": 0}, "mean_difference": 0.258, "mean_absolute_difference_as_percent_of_the_mean_size": 19.1, "mean_absolute_difference_in_changes_between_members_as_percent_of_their_mean_size": 32.7}, "rev-vdW-DF2 against r²SCAN+rVV10": {"on_each_member's_sign": {"agree": 4, "disagree": 0}, "on_each_pair's_order": {"agree": 6, "disagree": 0}, "mean_difference": 0.015, "mean_absolute_difference_as_percent_of_the_mean_size": 3.3, "mean_absolute_difference_in_changes_between_members_as_percent_of_their_mean_size": 25.6}, "ωB97M-V against r²SCAN+rVV10": {"on_each_member's_sign": {"agree": 4, "disagree": 0}, "on_each_pair's_order": {"agree": 6, "disagree": 0}, "mean_difference": 0.295, "mean_absolute_difference_as_percent_of_the_mean_size": 21.9, "mean_absolute_difference_in_changes_between_members_as_percent_of_their_mean_size": 38.5}, "RPBE against r²SCAN+rVV10": {"on_each_member's_sign": {"agree": 4, "disagree": 0}, "on_each_pair's_order": {"agree": 6, "disagree": 0}, "mean_difference": 0.39, "mean_absolute_difference_as_percent_of_the_mean_size": 29.0, "mean_absolute_difference_in_changes_between_members_as_percent_of_their_mean_size": 14.1}, "CCSD(T) on a cluster against r²SCAN+rVV10": {"on_each_member's_sign": {"agree": 3, "disagree": 0}, "on_each_pair's_order": {"agree": 3, "disagree": 0}, "mean_difference": 0.48, "mean_absolute_difference_as_percent_of_the_mean_size": 34.0, "mean_absolute_difference_in_changes_between_members_as_percent_of_their_mean_size": 15.4}}}, {"quantity": "the adsorption energy, in eV", "methods_and_checks": [{"for": ["0, (*Si)₂(*SiF)GeF, bond to *Si (a back bond)", "1, (*Si)₂GeF₂, bond to *Si (a back bond)", "2, (*Si)GeF₃, bond to *Si (a back bond)"], "about": "Plane-wave PAW DFT on slabs in the DFT code, with no zero-point terms. A learned potential proposed the structures, r²SCAN+rVV10 converged them, and any other method is a single point on those. Where 17 saddles from the same search were set against experiments, mostly for small molecules on silicon and metals, r²SCAN+rVV10's energy from the gas was off by 0.38 eV on average (70% of their mean size), and too low in 16. Against seven measured activation energies of eliminations from silanes, halodisilanes and germanes in the gas, r²SCAN+rVV10 with zero-point terms was off by 0.18 eV on average (8%), and missed our mark on the changes between like reactions (0.28 eV off, or about 100% of their mean size). On those molecules ωB97M-V (7%) and CCSD(T) (5%) met our marks. The highest step of one atom's removal didn't predict the measured activation energies of eight whole etches of Si and SiO₂, and missed our mark. Three of those, all by halogens or their atoms, had a stage for which no path to a stable product was found, and the other five were off by 0.8 eV on average (about 80%). RPBE has no dispersion term, so can put a state that dispersion binds, as it does a large adsorbed molecule, far too high. The methods' agreement is therefore also counted without it. A value “on a cluster” is a hybrid's on the slab, corrected to the named method on a cluster that is cut from it, and so isn't independent of that hybrid's."}, {"for": ["0, (*Si)₂(*SiF)GeF, bond to *SiF (a dimer bond)"], "about": "Plane-wave PAW DFT on slabs in the DFT code, with no zero-point terms. A learned potential proposed the structures, r²SCAN+rVV10 converged them, and any other method is a single point on those. Where 17 saddles from the same search were set against experiments, mostly for small molecules on silicon and metals, r²SCAN+rVV10's energy from the gas was off by 0.38 eV on average (70% of their mean size), and too low in 16. Against seven measured activation energies of eliminations from silanes, halodisilanes and germanes in the gas, r²SCAN+rVV10 with zero-point terms was off by 0.18 eV on average (8%), and missed our mark on the changes between like reactions (0.28 eV off, or about 100% of their mean size). On those molecules ωB97M-V (7%) and CCSD(T) (5%) met our marks. The highest step of one atom's removal didn't predict the measured activation energies of eight whole etches of Si and SiO₂, and missed our mark. Three of those, all by halogens or their atoms, had a stage for which no path to a stable product was found, and the other five were off by 0.8 eV on average (about 80%). RPBE has no dispersion term, so can put a state that dispersion binds, as it does a large adsorbed molecule, far too high. The methods' agreement is therefore also counted without it."}], "members": [{"member": "0, (*Si)₂(*SiF)GeF, bond to *Si (a back bond)", "r²SCAN+rVV10": -0.58, "CCSD(T) on a cluster": -0.5, "HSE06-D3(BJ)": -0.46, "rev-vdW-DF2": -0.5, "RPBE": -0.13, "ωB97M-V": -0.56}, {"member": "0, (*Si)₂(*SiF)GeF, bond to *SiF (a dimer bond)", "r²SCAN+rVV10": -0.58, "HSE06-D3(BJ)": -0.46, "rev-vdW-DF2": -0.5, "RPBE": -0.13, "ωB97M-V": -0.56}, {"member": "1, (*Si)₂GeF₂, bond to *Si (a back bond)", "r²SCAN+rVV10": -0.39, "CCSD(T) on a cluster": -0.34, "HSE06-D3(BJ)": -0.27, "rev-vdW-DF2": -0.29, "RPBE": 0.08, "ωB97M-V": -0.38}, {"member": "2, (*Si)GeF₃, bond to *Si (a back bond)", "note": "Earlier steps left its group in a pit, and the value includes the relief of any strain there.", "r²SCAN+rVV10": -0.43, "CCSD(T) on a cluster": -0.34, "HSE06-D3(BJ)": -0.29, "rev-vdW-DF2": -0.32, "RPBE": 0.05, "ωB97M-V": -0.37}], "agreement": {"margin": 0.03, "all methods but CCSD(T) on a cluster and RPBE": {"on_each_member's_sign": {"agree": 4, "disagree": 0}, "on_each_pair's_order": {"agree": 4, "disagree": 0, "too_close_to_tell": 2}}, "all methods": {"on_each_member's_sign": {"agree": 2, "disagree": 2}, "on_each_pair's_order": {"agree": 4, "disagree": 0, "too_close_to_tell": 2}}, "HSE06-D3(BJ) against r²SCAN+rVV10": {"on_each_member's_sign": {"agree": 4, "disagree": 0}, "on_each_pair's_order": {"agree": 4, "disagree": 0, "too_close_to_tell": 2}, "mean_difference": 0.125, "mean_absolute_difference_as_percent_of_the_mean_size": 25.3, "mean_absolute_difference_in_changes_between_members_as_percent_of_their_mean_size": 8.3}, "rev-vdW-DF2 against r²SCAN+rVV10": {"on_each_member's_sign": {"agree": 4, "disagree": 0}, "on_each_pair's_order": {"agree": 4, "disagree": 0, "too_close_to_tell": 2}, "mean_difference": 0.0925, "mean_absolute_difference_as_percent_of_the_mean_size": 18.7, "mean_absolute_difference_in_changes_between_members_as_percent_of_their_mean_size": 15.3}, "ωB97M-V against r²SCAN+rVV10": {"on_each_member's_sign": {"agree": 4, "disagree": 0}, "on_each_pair's_order": {"agree": 4, "disagree": 0, "too_close_to_tell": 2}, "mean_difference": 0.0275, "mean_absolute_difference_as_percent_of_the_mean_size": 5.6, "mean_absolute_difference_in_changes_between_members_as_percent_of_their_mean_size": 20.8}, "RPBE against r²SCAN+rVV10": {"on_each_member's_sign": {"agree": 2, "disagree": 2}, "on_each_pair's_order": {"agree": 4, "disagree": 0, "too_close_to_tell": 2}, "mean_difference": 0.462, "mean_absolute_difference_as_percent_of_the_mean_size": 93.4, "mean_absolute_difference_in_changes_between_members_as_percent_of_their_mean_size": 15.3}, "CCSD(T) on a cluster against r²SCAN+rVV10": {"on_each_member's_sign": {"agree": 3, "disagree": 0}, "on_each_pair's_order": {"agree": 2, "disagree": 0, "too_close_to_tell": 1}, "mean_difference": 0.0733, "mean_absolute_difference_as_percent_of_the_mean_size": 15.7, "mean_absolute_difference_in_changes_between_members_as_percent_of_their_mean_size": 21.1}}}, {"quantity": "the reaction energy, in eV", "methods_and_checks": [{"for": ["0, (*Si)₂(*SiF)GeF, bond to *Si (a back bond)", "1, (*Si)₂GeF₂, bond to *Si (a back bond)", "2, (*Si)GeF₃, bond to *Si (a back bond)"], "about": "Plane-wave PAW DFT on slabs in the DFT code, with no zero-point terms. A learned potential proposed the structures, r²SCAN+rVV10 converged them, and any other method is a single point on those. Where 17 saddles from the same search were set against experiments, mostly for small molecules on silicon and metals, r²SCAN+rVV10's energy from the gas was off by 0.38 eV on average (70% of their mean size), and too low in 16. Against seven measured activation energies of eliminations from silanes, halodisilanes and germanes in the gas, r²SCAN+rVV10 with zero-point terms was off by 0.18 eV on average (8%), and missed our mark on the changes between like reactions (0.28 eV off, or about 100% of their mean size). On those molecules ωB97M-V (7%) and CCSD(T) (5%) met our marks. The highest step of one atom's removal didn't predict the measured activation energies of eight whole etches of Si and SiO₂, and missed our mark. Three of those, all by halogens or their atoms, had a stage for which no path to a stable product was found, and the other five were off by 0.8 eV on average (about 80%). RPBE has no dispersion term, so can put a state that dispersion binds, as it does a large adsorbed molecule, far too high. The methods' agreement is therefore also counted without it. A value “on a cluster” is a hybrid's on the slab, corrected to the named method on a cluster that is cut from it, and so isn't independent of that hybrid's."}, {"for": ["0, (*Si)₂(*SiF)GeF, bond to *SiF (a dimer bond)"], "about": "Plane-wave PAW DFT on slabs in the DFT code, with no zero-point terms. A learned potential proposed the structures, r²SCAN+rVV10 converged them, and any other method is a single point on those. Where 17 saddles from the same search were set against experiments, mostly for small molecules on silicon and metals, r²SCAN+rVV10's energy from the gas was off by 0.38 eV on average (70% of their mean size), and too low in 16. Against seven measured activation energies of eliminations from silanes, halodisilanes and germanes in the gas, r²SCAN+rVV10 with zero-point terms was off by 0.18 eV on average (8%), and missed our mark on the changes between like reactions (0.28 eV off, or about 100% of their mean size). On those molecules ωB97M-V (7%) and CCSD(T) (5%) met our marks. The highest step of one atom's removal didn't predict the measured activation energies of eight whole etches of Si and SiO₂, and missed our mark. Three of those, all by halogens or their atoms, had a stage for which no path to a stable product was found, and the other five were off by 0.8 eV on average (about 80%). RPBE has no dispersion term, so can put a state that dispersion binds, as it does a large adsorbed molecule, far too high. The methods' agreement is therefore also counted without it."}], "members": [{"member": "0, (*Si)₂(*SiF)GeF, bond to *Si (a back bond)", "r²SCAN+rVV10": -0.01, "CCSD(T) on a cluster": 0.18, "HSE06-D3(BJ)": 0.27, "rev-vdW-DF2": 0.11, "RPBE": 0.51, "ωB97M-V": 0.04}, {"member": "0, (*Si)₂(*SiF)GeF, bond to *SiF (a dimer bond)", "r²SCAN+rVV10": -0.81, "HSE06-D3(BJ)": -0.54, "rev-vdW-DF2": -0.63, "RPBE": -0.11, "ωB97M-V": -0.82}, {"member": "1, (*Si)₂GeF₂, bond to *Si (a back bond)", "r²SCAN+rVV10": -0.31, "CCSD(T) on a cluster": -0.22, "HSE06-D3(BJ)": -0.06, "rev-vdW-DF2": -0.17, "RPBE": 0.18, "ωB97M-V": -0.3}, {"member": "2, (*Si)GeF₃, bond to *Si (a back bond)", "note": "Earlier steps left its group in a pit, and the value includes the relief of any strain there.", "r²SCAN+rVV10": 0.11, "CCSD(T) on a cluster": 0.05, "HSE06-D3(BJ)": 0.09, "rev-vdW-DF2": 0.09, "RPBE": -0.73, "ωB97M-V": 0.14}], "agreement": {"margin": 0.03, "all methods but CCSD(T) on a cluster and RPBE": {"on_each_member's_sign": {"agree": 3, "disagree": 0, "too_close_to_tell": 1}, "on_each_pair's_order": {"agree": 5, "disagree": 1}}, "all methods": {"on_each_member's_sign": {"agree": 1, "disagree": 2, "too_close_to_tell": 1}, "on_each_pair's_order": {"agree": 3, "disagree": 3}}, "HSE06-D3(BJ) against r²SCAN+rVV10": {"on_each_member's_sign": {"agree": 3, "disagree": 0, "too_close_to_tell": 1}, "on_each_pair's_order": {"agree": 5, "disagree": 1}, "mean_difference": 0.195, "mean_absolute_difference_as_percent_of_the_mean_size": 66.1, "mean_absolute_difference_in_changes_between_members_as_percent_of_their_mean_size": 30.1}, "rev-vdW-DF2 against r²SCAN+rVV10": {"on_each_member's_sign": {"agree": 3, "disagree": 0, "too_close_to_tell": 1}, "on_each_pair's_order": {"agree": 5, "disagree": 0, "too_close_to_tell": 1}, "mean_difference": 0.105, "mean_absolute_difference_as_percent_of_the_mean_size": 37.1, "mean_absolute_difference_in_changes_between_members_as_percent_of_their_mean_size": 20.3}, "ωB97M-V against r²SCAN+rVV10": {"on_each_member's_sign": {"agree": 3, "disagree": 0, "too_close_to_tell": 1}, "on_each_pair's_order": {"agree": 6, "disagree": 0}, "mean_difference": 0.02, "mean_absolute_difference_as_percent_of_the_mean_size": 8.1, "mean_absolute_difference_in_changes_between_members_as_percent_of_their_mean_size": 6.5}, "RPBE against r²SCAN+rVV10": {"on_each_member's_sign": {"agree": 1, "disagree": 2, "too_close_to_tell": 1}, "on_each_pair's_order": {"agree": 3, "disagree": 3}, "mean_difference": 0.218, "mean_absolute_difference_as_percent_of_the_mean_size": 205.6, "mean_absolute_difference_in_changes_between_members_as_percent_of_their_mean_size": 152.0}, "CCSD(T) on a cluster against r²SCAN+rVV10": {"on_each_member's_sign": {"agree": 2, "disagree": 0, "too_close_to_tell": 1}, "on_each_pair's_order": {"agree": 2, "disagree": 1}, "mean_difference": 0.0733, "mean_absolute_difference_as_percent_of_the_mean_size": 79.1, "mean_absolute_difference_in_changes_between_members_as_percent_of_their_mean_size": 59.5}}}]}